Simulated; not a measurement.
{"formula": "Ca2B2O5", "space_group": "P2_1/c", "property": "effective masses", "method": {"name": "r²SCAN without spin–orbit coupling or phonons, as the bare bands' conductivity masses, averaged over each edge's carriers at 300 K", "program": "The DFT code and BoltzTraP2 26.3.1", "known_error": "We have no test on bands as narrow as its holes', whose masses depend strongly on the functional, and whose real carriers often hop as small polarons, while in our tests the electrons' masses of 12 semiconductors were 8% off HSE06's."}, "notes": ["A carrier's mass is the harmonic mean over directions.", "The distance to the next band is the least at one k-point, among the states within 0.1 eV of the edge.", "Values are capped at 50 mₑ. A heavier mass is only rough, and the interpolation's noise can make it far too light.", "Coordinates of k are in the reciprocal axes of the conventional cell.", "The remaining notes are on the crystal's structure and ground state.", "The gap in r²SCAN is typically 20 to 30% too narrow, by our tests."], "values": {"electron_mass_mₑ": 0.56, "electron_masses_by_direction_mₑ": {"at 4° from a": 0.45, "along b": 0.61, "at 4° from the normal to the ab plane": 0.67}, "electron_density_of_states_mass_mₑ": 0.56, "effective_density_of_conduction_states_at_300_K_per_cm3": 1e+19, "conduction_bottom_at": "Γ", "distance_to_the_next_conduction_band_eV": 0.14, "hole_mass_mₑ": 9.2, "hole_masses_by_direction_mₑ": {"along b": 4.8, "along a": 9.6, "normal to the ab plane": "over 50"}, "hole_density_of_states_mass_mₑ": 9.8, "effective_density_of_valence_states_at_300_K_per_cm3": 7.7e+20, "valence_top_at": "near k = (0, 0.43, 0)", "distance_to_the_next_valence_band_eV": 0.0}, "structure": {"cell": {"a": 3.543, "b": 6.344, "c": 19.254, "beta": 92.43}, "sites": [["Ca", "4e", 0.2136, 0.0535, 0.2893], ["Ca", "4e", 0.2517, 0.1905, 0.562], ["B", "4e", 0.3231, 0.7496, 0.0824], ["B", "4e", 0.3368, 0.5362, 0.3436], ["O", "4e", 0.2123, 0.7369, 0.3521], ["O", "4e", 0.259, 0.6919, 0.0152], ["O", "4e", 0.2659, 0.6117, 0.1349], ["O", "4e", 0.2982, 0.0733, 0.7831], ["O", "4e", 0.4684, 0.5464, 0.5962]], "relaxed_in": "r²SCAN", "starting_structure": "a measured one from the Crystallography Open Database"}, "ground_state": {"method": "r²SCAN", "program": "dft", "energy_above_hull_meV_per_atom": 0, "magnetic_order": "none"}, "notes_on_the_results": {"notes": ["Holes, whose edge lies at a point near k = (0, 0.43, 0): 4.78 mₑ along b, 9.59 along a and 70 normal to the ab plane, with a harmonic mean of 9.16. Their density-of-states mass, with all bands and valleys, is 9.81 mₑ. At the edge's own wavevector, the next band lies 0.02 eV lower. Among the states within 0.1 eV of the edge, that vertical distance falls to zero."]}, "run_times": {"this_property": ["r²SCAN single point with band energies, 6 runs (36 atoms, 24 k-points): from 15 s (bands at 42 k-points) to 34 s (bands at 320 k-points) on 16 vCPUs (AMD EPYC), summing to 2.6 min.", "r²SCAN single point with band energies (36 atoms, 24 k-points, bands at 1 k-point): 11 s on 4 vCPUs (AMD EPYC).", "BoltzTraP2, band interpolation and Boltzmann transport (36 atoms, 10 bands, 591 irreducible k-points): 15 s on 4 vCPUs (Intel Xeon).", "Together these used 43 vCPU-minutes."]}}